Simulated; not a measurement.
{"reaction": "Zr(OEt)4 + H2O → Zr(OH)(OEt)3 + EtOH", "what": "Exchange of OEt in tetraethoxozirconium with H2O, in the gas", "ligands": {"OEt": "ethoxo", "OH": "hydroxo"}, "about": "Each species is calculated as one uncharged molecule in vacuum, in its lowest form found, whatever its form in a real solid, liquid or vapour. Molecules are chosen to fill series, and some have never been made.", "series": ["Exchange of OEt in M(OEt)4 with H2O, in the gas", "Exchange of X in ZrX4 with H2O, in the gas", "Exchange of OEt in Zr(OEt)4 with a co-reactant, in the gas"], "method": {"program": "The DFT code, in Gaussian basis sets, with all electrons and scalar relativity (X2C).", "structures": "Shapes, conformers and spins were searched with the learned potential OrbMol-v2. The lowest few of each spin were then relaxed in PBE0-D3(BJ), which also gave the harmonic vibrations. That used x2c-TZVPPall on C and H, and the energies' basis on other atoms.", "energies": "Single points on those structures, each with a search for lower electronic states, in x2c-TZVPPall (quadruple zeta from K on) with added diffuse functions, and with no counterpoise correction. Open shells are unrestricted, and so is a singlet where that lowers it. Each species has the spin that is lowest in ωB97M-V, which is the main method. ωB97M(2) is a double hybrid.", "CCSD(T)": "On restricted Hartree–Fock orbitals, in x2c-TZVPPall, plus MP2's change on going to x2c-QZVPPall with added diffuse functions. Hf to Hg instead have cc-pwCVTZ-PP and cc-pwCVQZ-PP, with core potentials. The valence is correlated, with any shells just under it, and the rest is frozen. It isn't extrapolated to a complete basis.", "thermal_terms": "An ideal gas at 1 bar, of rigid rotors with PBE0-D3(BJ)'s unscaled harmonic vibrations. The entropy of modes under about 100 cm⁻¹ is damped by Grimme's formula. Only one conformer counts, so entropies and free energies of floppy molecules are rough. All the methods share these terms, and the spin–orbit shift.", "charges_and_bond_orders": "Intrinsic charges and spin populations come from the DFT code's own form of intrinsic atomic orbitals, and bond orders are Wiberg–Mayer indices in similar orbitals.", "spin_orbit_coupling": "Its shift is that of self-consistent two-component PBE0, in a triple-zeta basis with spin–orbit core potentials on heavy atoms. A light degenerate radical has its first-order lowering instead, and a free F, Cl or Br atom has its hydride's shift plus that lowering (an atom's from the DFT code's built-in PBE atom)."}, "check_against_measurements": "This reaction counts as unchecked, as the check had too few cases like it. On 30 measured exchange enthalpies (nearly all the mean, per ligand, of replacing all of a centre's halides, methyls or hydrides with HF or water), ωB97M-V is off by a mean of 5 kJ/mol (11%), and passes the marks that were set beforehand.", "check_of_the_search": "Of 139 random reactions that were searched again, with 2.5 times the effort and other random starts, 0 of 263 species and 2 of 32 saddles came out over 4 kJ/mol lower. The largest fall in a barrier was 41 kJ/mol (13%). The reaction enthalpies moved by a mean of 0.1 kJ/mol (0.04%). That leaves out 1 whose repeat hadn't ended.", "products_less_reactants": {"enthalpy_at_298_K_kJ_per_mol": {"ωB97M-V": 9.8, "PBE0-D3(BJ)": 12.7, "r²SCAN-D4": 11.5, "ωB97M(2)": 12.5, "CCSD(T)": 15.2}, "agreement": "The 5 values agree on its sign. They span 5 kJ/mol, or 55% of ωB97M-V's.", "its_parts_kJ_per_mol": {"ωB97M-V electronic energy": 10.5, "spin–orbit shift": 0.0, "PBE0-D3(BJ) zero-point energy": 1.2, "heating to 298 K": -1.9}, "PBE0-D3(BJ)_entropy_at_298_K_J_per_mol_K": 50, "ωB97M-V_Gibbs_energy_at_1_bar_kJ_per_mol": {"298 K": -5, "500 K": -17, "700 K": -30}, "D3(BJ)_dispersion's_part_of_PBE0's_value_kJ_per_mol": 4.9}, "barrier": {"path": "One step, in the reactant's spin, in which one molecule of the co-reactant binds to the centre, and passes a hydrogen to the leaving ligand's donor atom. No other mechanism was searched, and one may be faster. Any complex of the two reactants isn't calculated here. Where a Lewis acid meets a base such as NH3 or H2O, the barrier from their complex can be higher by 100 kJ/mol or more.", "search": "It's the lowest found in 48 tries with the learned potential OrbMol-v2, refined in PBE0-D3(BJ). Only the potential's own saddle, which lies close by, was followed downhill to both sides.", "check_against_measurements": "This kind of step is unchecked, as the check had no such case. A check on 9 measured activation energies (of β-hydride elimination from alkyls of B, Al and Ga, and of the decay of SiH4, Si2H6 and GeH4) missed its marks, as only 5 gave a saddle in PBE0. With ωB97M-V added for such saddles, 9 of the same cases give one, and ωB97M-V is off by a mean of 10 kJ/mol (6.3%), and most on Si2H6, whose saddle lies under its products. Its changes between like molecules are 83% off, and too few are clear for a verdict.", "notes": ["The saddle lies below the separate reactants, which first bind to each other.", "In enthalpy the saddle lies below the separate products, so parting those takes more than this barrier."], "from_the_separate_reactants_to_the_saddle_without_tunnelling": {"enthalpy_at_298_K_kJ_per_mol": {"ωB97M-V": -11.7, "PBE0-D3(BJ)": -13.4, "r²SCAN-D4": -21.6, "ωB97M(2)": -8.7, "CCSD(T)": -10.0}, "agreement": "The 5 values agree on its sign. They span 13 kJ/mol, or 111% of ωB97M-V's.", "its_parts_kJ_per_mol": {"ωB97M-V electronic energy": -5.6, "spin–orbit shift": 0.0, "PBE0-D3(BJ) zero-point energy": 0.4, "heating to 298 K": -6.6}, "PBE0-D3(BJ)_entropy_at_298_K_J_per_mol_K": -165, "ωB97M-V_Gibbs_energy_at_1_bar_kJ_per_mol": {"298 K": 37, "500 K": 71, "700 K": 103}, "D3(BJ)_dispersion's_part_of_PBE0's_value_kJ_per_mol": -15.8}, "saddle_in_PBE0-D3(BJ)": {"imaginary_wavenumber_cm⁻¹": 764, "breaking": [{"bond": "O–H", "length_Å": 1.236, "order": 0.38}, {"bond": "Zr–O", "length_Å": 2.199, "order": 0.42}], "forming": [{"bond": "O–H", "length_Å": 1.167, "order": 0.44}, {"bond": "Zr–O", "length_Å": 2.22, "order": 0.42}], "moving_hydrogen's_intrinsic_charge_e": 0.37, "centre's_intrinsic_charge_e": 1.62, "atoms_Å": "Zr 0.000 0.000 0.000; C -3.704 0.700 -0.957; C -2.534 1.587 -1.327; O -1.316 1.011 -0.976; H -4.648 1.177 -1.231; H -3.638 -0.257 -1.477; H -3.712 0.505 0.117; H -2.537 1.778 -2.407; H -2.630 2.560 -0.831; C 2.419 -2.627 0.704; C 1.621 -2.844 -0.563; O 1.017 -1.658 -1.026; H 1.774 -2.266 1.509; H 3.212 -1.893 0.544; H 2.880 -3.560 1.035; H 0.830 -3.580 -0.389; H 2.263 -3.242 -1.356; C 3.031 1.469 2.089; C 1.568 1.840 2.210; O 0.768 0.992 1.452; H 3.198 0.453 2.452; H 3.348 1.518 1.046; H 3.651 2.150 2.676; H 1.417 2.875 1.880; H 1.251 1.787 3.258; C -2.341 -3.167 0.089; C -1.610 -2.557 1.267; O -1.031 -1.338 0.944; H -3.140 -2.504 -0.248; H -1.657 -3.325 -0.747; H -2.783 -4.128 0.362; H -2.307 -2.412 2.102; H -0.835 -3.250 1.623; O 1.658 0.490 -1.393; H 1.608 -0.743 -1.445; H 1.509 0.968 -2.208"}}, "rates": {"method": "Transition-state theory for this one path, with no tunnelling or recrossing, for a free precursor molecule in 100 Pa of the co-reactant. It's capped where the step or its reverse would outrun the collisions of hard spheres 5 Å across. Where the two bind by over about 90 kJ/mol, most of the precursor can be held as their complex, and reacts more slowly than this. It's the forward rate alone, in the high-pressure limit, so a small molecule at a reactor's pressure can be far slower, and a surface far faster. The rates aren't checked against measurements, and an error of 10 kJ/mol changes one 8-fold at 300 °C. The methods share their entropies, whose error can be tenfold too, and isn't in the spread.", "200 °C": {"log10_of_the_rate_per_s": {"ωB97M-V": 2.7, "PBE0-D3(BJ)": 2.9, "r²SCAN-D4": 3.8, "ωB97M(2)": 2.4, "CCSD(T)": 2.5}, "spread_across_methods_in_powers_of_ten": 1.4, "in_ωB97M-V": {"set_by": "the saddle", "ΔH_kJ_per_mol": -12, "log10_of_the_prefactor_of_exp(−ΔH/RT)_per_s": 1.4}}, "300 °C": {"log10_of_the_rate_per_s": {"ωB97M-V": 2.6, "PBE0-D3(BJ)": 2.7, "r²SCAN-D4": 3.5, "ωB97M(2)": 2.3, "CCSD(T)": 2.4}, "spread_across_methods_in_powers_of_ten": 1.2, "in_ωB97M-V": {"set_by": "the saddle", "ΔH_kJ_per_mol": -11, "log10_of_the_prefactor_of_exp(−ΔH/RT)_per_s": 1.5}}, "400 °C": {"log10_of_the_rate_per_s": {"ωB97M-V": 2.5, "PBE0-D3(BJ)": 2.6, "r²SCAN-D4": 3.3, "ωB97M(2)": 2.2, "CCSD(T)": 2.4}, "spread_across_methods_in_powers_of_ten": 1.0, "in_ωB97M-V": {"set_by": "the saddle", "ΔH_kJ_per_mol": -11, "log10_of_the_prefactor_of_exp(−ΔH/RT)_per_s": 1.7}}}, "species": [{"species": "Zr(OEt)4", "name": "tetraethoxozirconium", "formula": "C8H20O4Zr", "spin": "singlet", "starts_relaxed": {"by the learned potential": 48, "by DFT, until clearly higher": 2}, "in_PBE0-D3(BJ)": {"bonds_to_the_centre": [{"ligand": "OEt", "count": 4, "distances_Å": {"Zr–O": 1.926}, "bond_order": 0.95, "relaxed_force_constant_N_per_m": 368, "ligand's_intrinsic_charge_e": -0.4}], "angles_degrees": {"O–Zr–O": [109, 110]}, "centre's_charge_e": {"intrinsic": 1.6, "Bader": 2.65}, "dipole_moment_D": 0.06, "highest_filled_level_eV": -7.4, "orbital_gap_eV": 7.14, "zero_point_energy_kJ_per_mol": 734.0, "entropy_at_298_K_J_per_mol_K": 624, "strongest_harmonic_infrared_bands_[cm⁻¹,km/mol]": [[536, 164], [546, 189], [1201, 2198], [3003, 368], [3126, 266]], "atoms_Å": "Zr 0.000 0.000 0.000; C -3.234 1.405 -1.991; C -1.770 1.724 -2.206; O -0.959 1.030 -1.315; H -3.857 1.956 -2.699; H -3.418 0.337 -2.128; H -3.540 1.676 -0.979; H -1.480 1.468 -3.233; H -1.602 2.801 -2.085; C 3.617 -1.655 -0.753; C 2.294 -1.900 -1.446; O 1.275 -1.139 -0.887; H 3.550 -1.917 0.305; H 3.899 -0.603 -0.826; H 4.408 -2.257 -1.207; H 2.030 -2.963 -1.380; H 2.382 -1.659 -2.513; C 3.195 1.831 1.665; C 1.727 2.000 1.995; O 0.928 1.191 1.197; H 3.505 0.795 1.814; H 3.387 2.098 0.624; H 3.809 2.470 2.304; H 1.432 3.048 1.857; H 1.551 1.754 3.050; C -3.525 -1.793 0.758; C -2.260 -1.822 1.590; O -1.243 -1.082 0.999; H -3.879 -0.768 0.635; H -3.340 -2.212 -0.233; H -4.314 -2.377 1.237; H -2.463 -1.422 2.592; H -1.923 -2.858 1.722"}}, {"species": "H2O", "name": "water", "formula": "H2O", "smiles": "O", "spin": "singlet"}, {"species": "Zr(OH)(OEt)3", "name": "triethoxo(hydroxo)zirconium", "formula": "C6H16O4Zr", "spin": "singlet", "starts_relaxed": {"by the learned potential": 48, "by DFT, until clearly higher": 3}, "in_PBE0-D3(BJ)": {"bonds_to_the_centre": [{"ligand": "OH", "count": 1, "distances_Å": {"Zr–O": 1.942}, "bond_order": 0.93, "relaxed_force_constant_N_per_m": 232, "ligand's_intrinsic_charge_e": -0.44}, {"ligand": "OEt", "count": 3, "distances_Å": {"Zr–O": 1.924}, "bond_order": 0.96, "relaxed_force_constant_N_per_m": 363, "ligand's_intrinsic_charge_e": -0.39}], "angles_degrees": {"O–Zr–O": [109, 110, 111]}, "centre's_charge_e": {"intrinsic": 1.62, "Bader": 2.66}, "dipole_moment_D": 0.66, "highest_filled_level_eV": -7.5, "orbital_gap_eV": 7.21, "zero_point_energy_kJ_per_mol": 581.5, "entropy_at_298_K_J_per_mol_K": 592, "strongest_harmonic_infrared_bands_[cm⁻¹,km/mol]": [[540, 213], [674, 242], [1199, 1344], [3005, 275], [4026, 201]], "atoms_Å": "Zr 0.000 0.000 0.000; O -0.745 0.073 1.791; H -0.953 -0.188 2.681; C 3.722 -1.083 -0.846; C 2.628 -1.970 -0.293; O 1.449 -1.262 -0.082; H 4.639 -1.654 -1.003; H 3.419 -0.650 -1.802; H 3.938 -0.266 -0.155; H 2.952 -2.416 0.656; H 2.432 -2.799 -0.985; C -2.241 0.264 -3.348; C -2.283 -0.788 -2.261; O -1.355 -0.527 -1.260; H -2.459 1.251 -2.935; H -2.977 0.045 -4.125; H -1.252 0.299 -3.810; H -2.080 -1.777 -2.691; H -3.286 -0.831 -1.821; C 0.217 3.431 -2.126; C 1.047 2.994 -0.938; O 0.665 1.737 -0.483; H 0.324 2.724 -2.950; H -0.839 3.484 -1.857; H 0.534 4.417 -2.473; H 2.109 2.969 -1.212; H 0.943 3.719 -0.122"}}, {"species": "EtOH", "name": "ethanol", "formula": "C2H6O", "smiles": "CCO", "spin": "singlet"}], "run_times": ["search over shapes, conformers and spins, with the learned potential OrbMol-v2, 4 runs (3 to 33 atoms): 13 to 376 s each on 4 vCPUs (AMD EPYC).", "PBE0-D3(BJ) relaxations and vibrations, in the DFT code, 2 runs (27 to 33 atoms): 517 to 525 s each on 16 vCPUs (AMD EPYC).", "single points in four functionals, with PBE0's charges and bond orders, in the DFT code, 3 runs (27 to 36 atoms): 163 to 290 s each on 16 vCPUs (AMD EPYC).", "PBE0-D3(BJ) relaxations and vibrations, in the DFT code, 2 runs (3 to 9 atoms): 7 to 13 s each on 4 vCPUs (AMD EPYC).", "single points in four functionals, with PBE0's charges and bond orders, in the DFT code, 2 runs (3 to 9 atoms): 13 to 28 s each on 4 vCPUs (AMD EPYC).", "PBE0 single points without and with spin–orbit coupling, in the DFT code, 2 runs (33 to 36 atoms): 30 to 34 s each on 16 vCPUs (AMD EPYC).", "CCSD(T) in a triple-zeta basis, and MP2 in a quadruple-zeta one, in the DFT code, 3 runs (27 to 36 atoms): 59 to 123 s each on one H200.", "PBE0 single points without and with spin–orbit coupling, in the DFT code, 2 runs (3 to 9 atoms): 3 to 4 s each on 4 vCPUs (AMD EPYC).", "CCSD(T) in a triple-zeta basis, and MP2 in a quadruple-zeta one, in the DFT code (3 atoms): 3 s on 4 vCPUs (AMD EPYC).", "PBE0 single points without and with spin–orbit coupling, in the DFT code (27 atoms): 26 s on 8 vCPUs (AMD EPYC).", "CCSD(T) in a triple-zeta basis, and MP2 in a quadruple-zeta one, in the DFT code (9 atoms): 7 s on 8 vCPUs (AMD EPYC).", "search for the saddle point, with the learned potential OrbMol-v2 (36 atoms): 1,254 s on 4 vCPUs (AMD EPYC).", "PBE0-D3(BJ) saddle search and vibrations, in the DFT code (36 atoms): 322 s on 16 vCPUs (AMD EPYC)."]}